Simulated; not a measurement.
{"formula": "C8H8Cl2CuNO2", "space_group": "P-1", "property": "refractive index and optical absorption", "method": {"name": "r²SCAN+rVV10 by independent particles, moved to HSE06's gap, without excitons, local fields, phonons or spin–orbit coupling", "program": "dft", "known_error": "In our tests on three crystals of molecules or rare-gas atoms the refractive index was 6 to 9% too high, partly because their relaxed cells are denser than the measured ones."}, "notes": ["Local fields, which are strong in a molecule or a molecular ion, would lower the index most along its bonds, and can halve the birefringence, though they hardly changed a carbonate's.", "The onsets rest on HSE06's gap, which is too narrow in such crystals, and leave out excitons, which lower a real edge and so take back much of that error, or reverse it. In our two tests, that gap lay 0.3 and 0.4 eV above the measured edge of absorption.", "Coordinates of k are in the reciprocal axes of the conventional cell.", "The remaining notes are on the crystal's structure and ground state.", "r²SCAN binds monovalent Cu in halides too weakly against divalent Cu and the metal, by 0.3 to 0.5 eV for each Cu atom in our tests against measurement. So it makes the real CuCl, CuBr and CuI unstable, and halides with less Cu too stable.", "r²SCAN+rVV10 puts Cu's and Ag's filled d levels too high, so such a compound's gap is typically 0.6 to 1.1 eV too narrow, and can close."], "structure": {"cell": {"a": 7.126, "b": 8.702, "c": 8.615, "alpha": 77.58, "beta": 73.32, "gamma": 70.23}, "sites": [["N", "2i", 0.0536, 0.306, 0.3152], ["H", "2i", 0.0152, 0.043, 0.8401], ["H", "2i", 0.0805, 0.4013, 0.35], ["H", "2i", 0.1596, 0.3982, 0.7491], ["H", "2i", 0.2106, 0.7528, 0.918], ["H", "2i", 0.224, 0.8976, 0.3419], ["H", "2i", 0.2654, 0.1377, 0.4349], ["H", "2i", 0.3416, 0.482, 0.995], ["H", "2i", 0.4378, 0.9436, 0.9242], ["Cu", "2i", 0.5017, 0.5351, 0.3117], ["C", "2i", 0.005, 0.0576, 0.2025], ["C", "2i", 0.081, 0.654, 0.781], ["C", "2i", 0.1038, 0.7813, 0.8413], ["C", "2i", 0.1389, 0.0226, 0.3045], ["C", "2i", 0.1619, 0.1512, 0.3589], ["C", "2i", 0.1973, 0.4817, 0.8041], ["C", "2i", 0.3245, 0.4118, 0.9126], ["C", "2i", 0.3987, 0.2313, 0.9487], ["O", "2i", 0.3548, 0.1364, 0.8868], ["O", "2i", 0.4844, 0.8186, 0.9453], ["Cl", "2i", 0.1805, 0.6259, 0.2806], ["Cl", "2i", 0.494, 0.7049, 0.5123]], "relaxed_in": "r²SCAN+rVV10", "starting_structure": "a measured one from the Crystallography Open Database"}, "values": {"refractive_index_at_long_wavelengths": 1.86, "electronic_permittivity": 3.45, "refractive_index_at_589_nm": 1.95, "refractive_index_at_589_nm_by_polarisation": {"at 25° from c": 1.79, "at 32° from b": 1.87, "at 52° from a": 2.16}, "birefringence_at_long_wavelengths": 0.298, "birefringence_at_589_nm": 0.368, "abbe_number": 10, "onset_of_direct_absorption_at_1_per_μm_eV": 2.93, "onset_above_band_gap_eV": 0.05, "onset_of_direct_absorption_at_10_per_μm_eV": 3.36, "direct_absorption_at_589_nm_per_μm": 0, "efficiency_of_an_ideal_solar_cell_0.5_μm_thick_by_direct_absorption_percent": 5.3}, "ground_state": {"method": "r²SCAN+rVV10", "program": "dft", "energy_above_hull_meV_per_atom": 184, "magnetic_order": "none"}, "notes_on_the_results": {"notes": ["Every transition is moved up by 1.18 eV, which makes the least direct gap 2.89 eV, as in HSE06. That is also its band gap, to within 0.02 eV.", "The transition across r²SCAN+rVV10's least direct gap, at a point near k = (0, 0.34, −0.07), is forbidden or nearly so: its Kane energy 2|p|²/m is under 0.01 eV. No transition at that point up to 3.0 eV higher has a mean Kane energy of 1 eV.", "Some polarisation reaches 1 per μm at 2.90 eV, and at 3.50 eV all of them do, a spread of 0.60 eV. The first polarisation lies at 47° from b and the last at 20° from b, 67° apart.", "Up to 10 eV, the mean ε₂, smoothed by 0.1 eV, has 7 peaks, of which the lowest in energy and the most prominent are 2.5 at 3.5 eV, 2.1 at 5.2 eV, 2.1 at 6.3 eV and 2.2 at 7.2 eV.", "Sunlight (AM1.5G) offers 2.6 mA/cm² above the band gap of 2.88 eV, of which a film 500 nm thick on a mirror, with no reflection at its front, absorbs 2.2. With only the radiative loss of a perfect absorber with that gap, a film's efficiency would be 5.3%."]}, "run_times": {"this_property": ["HSE06 single point with band energies (44 atoms, 36 k-points, bands at 8 k-points): 37 s on 32 vCPUs (AMD EPYC).", "r²SCAN+rVV10 single point with independent-particle optics (44 atoms, 36 k-points, 202 bands, k·p interpolation between the k-points): 72 s on 16 vCPUs (Intel Xeon).", "r²SCAN+rVV10 single point with independent-particle optics (44 atoms, 36 k-points, 1 k-point for the optics, 59 empty bands): 26 s on 16 vCPUs (AMD EPYC).", "Together these used 46 vCPU-minutes."]}}